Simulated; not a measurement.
{"series": "A molecule breaks one of a surface atom's bonds (the proton's relay: none; the surface: Si₀.₅Ge₀.₅(100)-(2×1), with one Cl on each dimer atom; the site: 5; the bond: to *Ge (a back bond); the atom's end groups: Cl₂; the atom's bonds to the solid: 2; the earlier steps: 1 × Cl₂)", "what_changes": "the etchant", "about": "These values are gathered from the members' own records, and the series may have further members that aren't given here. A pair of members is compared in the methods that have both. The methods disagree on it if two put it in opposite orders, each by more than any stated margin, and it's otherwise too close to tell if one is within that margin. Signs are counted likewise. A percentage is null where the mean size is within the margin. Agreement between methods doesn't show that they're right.", "quantities": [{"quantity": "the barrier from the lowest earlier minimum on the surface to the saddle, in eV", "methods_and_checks": ["Plane-wave PAW DFT on slabs in VASP 6.6.1, with no zero-point terms. A learned potential proposed the structures, r²SCAN+rVV10 converged them, and any other method is a single point on those. Where 17 saddles from the same search were set against experiments, mostly for small molecules on silicon and metals, r²SCAN+rVV10's energy from the gas was off by 0.38 eV on average (70% of their mean size), and too low in 16. Against seven measured activation energies of eliminations from silanes, halodisilanes and germanes in the gas, r²SCAN+rVV10 with zero-point terms was off by 0.18 eV on average (8%), and missed our mark on the changes between like reactions (0.28 eV off, or about 100% of their mean size). On those molecules ωB97M-V (7%) and CCSD(T) (5%) met our marks. The highest step of one atom's removal didn't predict the measured activation energies of eight whole etches of Si and SiO₂, and missed our mark. Three of those, all by halogens or their atoms, had a stage for which no path to a stable product was found, and the other five were off by 0.8 eV on average (about 80%). These checks, and any counts of repeated searches, are from calculations in our DFT code, another code. The quickest 26 of 28 steps that were searched afresh in both codes had the same sort of outcome, though in one a search found only a part of the path. Their r²SCAN+rVV10 barriers and other energies differed by a mean 0.018 eV (under 2%), and by at most 0.05 eV but for two reaction energies (0.13 and 0.28 eV), whose searches probably found different products. The other 2 weren't compared. RPBE has no dispersion term, so can put a state that dispersion binds, as it does a large adsorbed molecule, far too high. The methods' agreement is therefore also counted without it. A value “on a cluster” is a hybrid's on the slab, corrected to the named method on a cluster that is cut from it, and so isn't independent of that hybrid's."], "members": [{"member": "Cl₂", "note": "Its own record lists a doubt. Its layer is crowded, and the value includes that strain or its relief.", "r²SCAN+rVV10": 0.57, "HSE06-D3(BJ)": 0.7, "rev-vdW-DF2": 0.5, "RPBE": 1.21}, {"member": "HCl", "note": "Its own record lists a doubt. Its layer is crowded, and the value includes that strain or its relief.", "r²SCAN+rVV10": 1.49, "HSE06-D3(BJ)": 1.6, "rev-vdW-DF2": 1.31, "RPBE": 1.72, "ωB97M-V on a cluster": 1.73}], "agreement": {"margin": 0.03, "all methods but RPBE and ωB97M-V on a cluster": {"on_each_member's_sign": {"agree": 2, "disagree": 0}, "on_each_pair's_order": {"agree": 1, "disagree": 0}}, "all methods": {"on_each_member's_sign": {"agree": 2, "disagree": 0}, "on_each_pair's_order": {"agree": 1, "disagree": 0}}, "HSE06-D3(BJ) against r²SCAN+rVV10": {"on_each_member's_sign": {"agree": 2, "disagree": 0}, "on_each_pair's_order": {"agree": 1, "disagree": 0}, "mean_difference": 0.12, "mean_absolute_difference_as_percent_of_the_mean_size": 11.7, "mean_absolute_difference_in_changes_between_members_as_percent_of_their_mean_size": 2.2}, "rev-vdW-DF2 against r²SCAN+rVV10": {"on_each_member's_sign": {"agree": 2, "disagree": 0}, "on_each_pair's_order": {"agree": 1, "disagree": 0}, "mean_difference": -0.125, "mean_absolute_difference_as_percent_of_the_mean_size": 12.1, "mean_absolute_difference_in_changes_between_members_as_percent_of_their_mean_size": 12.0}, "RPBE against r²SCAN+rVV10": {"on_each_member's_sign": {"agree": 2, "disagree": 0}, "on_each_pair's_order": {"agree": 1, "disagree": 0}, "mean_difference": 0.435, "mean_absolute_difference_as_percent_of_the_mean_size": 42.2, "mean_absolute_difference_in_changes_between_members_as_percent_of_their_mean_size": 44.6}}}, {"quantity": "the largest rise on the whole way from the reactants to the products, any desorption included, in eV", "methods_and_checks": ["Plane-wave PAW DFT on slabs in VASP 6.6.1, with no zero-point terms. A learned potential proposed the structures, r²SCAN+rVV10 converged them, and any other method is a single point on those. Where 17 saddles from the same search were set against experiments, mostly for small molecules on silicon and metals, r²SCAN+rVV10's energy from the gas was off by 0.38 eV on average (70% of their mean size), and too low in 16. Against seven measured activation energies of eliminations from silanes, halodisilanes and germanes in the gas, r²SCAN+rVV10 with zero-point terms was off by 0.18 eV on average (8%), and missed our mark on the changes between like reactions (0.28 eV off, or about 100% of their mean size). On those molecules ωB97M-V (7%) and CCSD(T) (5%) met our marks. The highest step of one atom's removal didn't predict the measured activation energies of eight whole etches of Si and SiO₂, and missed our mark. Three of those, all by halogens or their atoms, had a stage for which no path to a stable product was found, and the other five were off by 0.8 eV on average (about 80%). These checks, and any counts of repeated searches, are from calculations in our DFT code, another code. The quickest 26 of 28 steps that were searched afresh in both codes had the same sort of outcome, though in one a search found only a part of the path. Their r²SCAN+rVV10 barriers and other energies differed by a mean 0.018 eV (under 2%), and by at most 0.05 eV but for two reaction energies (0.13 and 0.28 eV), whose searches probably found different products. The other 2 weren't compared. RPBE has no dispersion term, so can put a state that dispersion binds, as it does a large adsorbed molecule, far too high. The methods' agreement is therefore also counted without it. A value “on a cluster” is a hybrid's on the slab, corrected to the named method on a cluster that is cut from it, and so isn't independent of that hybrid's."], "members": [{"member": "Cl₂", "note": "Its own record lists a doubt. Its layer is crowded, and the value includes that strain or its relief.", "r²SCAN+rVV10": 0.57, "HSE06-D3(BJ)": 0.7, "rev-vdW-DF2": 0.5, "RPBE": 1.32}, {"member": "HCl", "note": "Its own record lists a doubt. Its layer is crowded, and the value includes that strain or its relief.", "r²SCAN+rVV10": 1.49, "HSE06-D3(BJ)": 1.6, "rev-vdW-DF2": 1.31, "RPBE": 1.79, "ωB97M-V on a cluster": 1.73}], "agreement": {"margin": 0.03, "all methods but RPBE and ωB97M-V on a cluster": {"on_each_member's_sign": {"agree": 2, "disagree": 0}, "on_each_pair's_order": {"agree": 1, "disagree": 0}}, "all methods": {"on_each_member's_sign": {"agree": 2, "disagree": 0}, "on_each_pair's_order": {"agree": 1, "disagree": 0}}, "HSE06-D3(BJ) against r²SCAN+rVV10": {"on_each_member's_sign": {"agree": 2, "disagree": 0}, "on_each_pair's_order": {"agree": 1, "disagree": 0}, "mean_difference": 0.12, "mean_absolute_difference_as_percent_of_the_mean_size": 11.7, "mean_absolute_difference_in_changes_between_members_as_percent_of_their_mean_size": 2.2}, "rev-vdW-DF2 against r²SCAN+rVV10": {"on_each_member's_sign": {"agree": 2, "disagree": 0}, "on_each_pair's_order": {"agree": 1, "disagree": 0}, "mean_difference": -0.125, "mean_absolute_difference_as_percent_of_the_mean_size": 12.1, "mean_absolute_difference_in_changes_between_members_as_percent_of_their_mean_size": 12.0}, "RPBE against r²SCAN+rVV10": {"on_each_member's_sign": {"agree": 2, "disagree": 0}, "on_each_pair's_order": {"agree": 1, "disagree": 0}, "mean_difference": 0.525, "mean_absolute_difference_as_percent_of_the_mean_size": 51.0, "mean_absolute_difference_in_changes_between_members_as_percent_of_their_mean_size": 48.9}}}, {"quantity": "the saddle's energy from the gas, in eV", "methods_and_checks": ["Plane-wave PAW DFT on slabs in VASP 6.6.1, with no zero-point terms. A learned potential proposed the structures, r²SCAN+rVV10 converged them, and any other method is a single point on those. Where 17 saddles from the same search were set against experiments, mostly for small molecules on silicon and metals, r²SCAN+rVV10's energy from the gas was off by 0.38 eV on average (70% of their mean size), and too low in 16. Against seven measured activation energies of eliminations from silanes, halodisilanes and germanes in the gas, r²SCAN+rVV10 with zero-point terms was off by 0.18 eV on average (8%), and missed our mark on the changes between like reactions (0.28 eV off, or about 100% of their mean size). On those molecules ωB97M-V (7%) and CCSD(T) (5%) met our marks. The highest step of one atom's removal didn't predict the measured activation energies of eight whole etches of Si and SiO₂, and missed our mark. Three of those, all by halogens or their atoms, had a stage for which no path to a stable product was found, and the other five were off by 0.8 eV on average (about 80%). These checks, and any counts of repeated searches, are from calculations in our DFT code, another code. The quickest 26 of 28 steps that were searched afresh in both codes had the same sort of outcome, though in one a search found only a part of the path. Their r²SCAN+rVV10 barriers and other energies differed by a mean 0.018 eV (under 2%), and by at most 0.05 eV but for two reaction energies (0.13 and 0.28 eV), whose searches probably found different products. The other 2 weren't compared. RPBE has no dispersion term, so can put a state that dispersion binds, as it does a large adsorbed molecule, far too high. The methods' agreement is therefore also counted without it. A value “on a cluster” is a hybrid's on the slab, corrected to the named method on a cluster that is cut from it, and so isn't independent of that hybrid's."], "members": [{"member": "Cl₂", "note": "Its own record lists a doubt. Its layer is crowded, and the value includes that strain or its relief.", "r²SCAN+rVV10": 0.34, "HSE06-D3(BJ)": 0.49, "rev-vdW-DF2": 0.28, "RPBE": 1.32, "ωB97M-V on a cluster": 0.73}, {"member": "HCl", "note": "Its own record lists a doubt. Its layer is crowded, and the value includes that strain or its relief.", "r²SCAN+rVV10": 1.32, "HSE06-D3(BJ)": 1.44, "rev-vdW-DF2": 1.15, "RPBE": 1.79, "ωB97M-V on a cluster": 1.57}], "agreement": {"margin": 0.03, "all methods but RPBE and ωB97M-V on a cluster": {"on_each_member's_sign": {"agree": 2, "disagree": 0}, "on_each_pair's_order": {"agree": 1, "disagree": 0}}, "all methods": {"on_each_member's_sign": {"agree": 2, "disagree": 0}, "on_each_pair's_order": {"agree": 1, "disagree": 0}}, "HSE06-D3(BJ) against r²SCAN+rVV10": {"on_each_member's_sign": {"agree": 2, "disagree": 0}, "on_each_pair's_order": {"agree": 1, "disagree": 0}, "mean_difference": 0.135, "mean_absolute_difference_as_percent_of_the_mean_size": 16.3, "mean_absolute_difference_in_changes_between_members_as_percent_of_their_mean_size": 3.1}, "rev-vdW-DF2 against r²SCAN+rVV10": {"on_each_member's_sign": {"agree": 2, "disagree": 0}, "on_each_pair's_order": {"agree": 1, "disagree": 0}, "mean_difference": -0.115, "mean_absolute_difference_as_percent_of_the_mean_size": 13.9, "mean_absolute_difference_in_changes_between_members_as_percent_of_their_mean_size": 11.2}, "RPBE against r²SCAN+rVV10": {"on_each_member's_sign": {"agree": 2, "disagree": 0}, "on_each_pair's_order": {"agree": 1, "disagree": 0}, "mean_difference": 0.725, "mean_absolute_difference_as_percent_of_the_mean_size": 87.3, "mean_absolute_difference_in_changes_between_members_as_percent_of_their_mean_size": 52.0}, "ωB97M-V on a cluster against r²SCAN+rVV10": {"on_each_member's_sign": {"agree": 2, "disagree": 0}, "on_each_pair's_order": {"agree": 1, "disagree": 0}, "mean_difference": 0.32, "mean_absolute_difference_as_percent_of_the_mean_size": 38.6, "mean_absolute_difference_in_changes_between_members_as_percent_of_their_mean_size": 14.3}}}, {"quantity": "the adsorption energy, in eV", "methods_and_checks": ["Plane-wave PAW DFT on slabs in VASP 6.6.1, with no zero-point terms. A learned potential proposed the structures, r²SCAN+rVV10 converged them, and any other method is a single point on those. Where 17 saddles from the same search were set against experiments, mostly for small molecules on silicon and metals, r²SCAN+rVV10's energy from the gas was off by 0.38 eV on average (70% of their mean size), and too low in 16. Against seven measured activation energies of eliminations from silanes, halodisilanes and germanes in the gas, r²SCAN+rVV10 with zero-point terms was off by 0.18 eV on average (8%), and missed our mark on the changes between like reactions (0.28 eV off, or about 100% of their mean size). On those molecules ωB97M-V (7%) and CCSD(T) (5%) met our marks. The highest step of one atom's removal didn't predict the measured activation energies of eight whole etches of Si and SiO₂, and missed our mark. Three of those, all by halogens or their atoms, had a stage for which no path to a stable product was found, and the other five were off by 0.8 eV on average (about 80%). These checks, and any counts of repeated searches, are from calculations in our DFT code, another code. The quickest 26 of 28 steps that were searched afresh in both codes had the same sort of outcome, though in one a search found only a part of the path. Their r²SCAN+rVV10 barriers and other energies differed by a mean 0.018 eV (under 2%), and by at most 0.05 eV but for two reaction energies (0.13 and 0.28 eV), whose searches probably found different products. The other 2 weren't compared. RPBE has no dispersion term, so can put a state that dispersion binds, as it does a large adsorbed molecule, far too high. The methods' agreement is therefore also counted without it. A value “on a cluster” is a hybrid's on the slab, corrected to the named method on a cluster that is cut from it, and so isn't independent of that hybrid's."], "members": [{"member": "Cl₂", "note": "Its own record lists a doubt. Its layer is crowded, and the value includes that strain or its relief.", "r²SCAN+rVV10": -0.22, "HSE06-D3(BJ)": -0.21, "rev-vdW-DF2": -0.22, "RPBE": 0.11}, {"member": "HCl", "note": "Its own record lists a doubt. Its layer is crowded, and the value includes that strain or its relief.", "r²SCAN+rVV10": -0.17, "HSE06-D3(BJ)": -0.17, "rev-vdW-DF2": -0.16, "RPBE": 0.07, "ωB97M-V on a cluster": -0.16}], "agreement": {"margin": 0.03, "all methods but RPBE and ωB97M-V on a cluster": {"on_each_member's_sign": {"agree": 2, "disagree": 0}, "on_each_pair's_order": {"agree": 1, "disagree": 0}}, "all methods": {"on_each_member's_sign": {"agree": 0, "disagree": 2}, "on_each_pair's_order": {"agree": 0, "disagree": 1}}, "HSE06-D3(BJ) against r²SCAN+rVV10": {"on_each_member's_sign": {"agree": 2, "disagree": 0}, "on_each_pair's_order": {"agree": 1, "disagree": 0}, "mean_difference": 0.005, "mean_absolute_difference_as_percent_of_the_mean_size": 2.6, "mean_absolute_difference_in_changes_between_members_as_percent_of_their_mean_size": 20.0}, "rev-vdW-DF2 against r²SCAN+rVV10": {"on_each_member's_sign": {"agree": 2, "disagree": 0}, "on_each_pair's_order": {"agree": 1, "disagree": 0}, "mean_difference": 0.005, "mean_absolute_difference_as_percent_of_the_mean_size": 2.6, "mean_absolute_difference_in_changes_between_members_as_percent_of_their_mean_size": 20.0}, "RPBE against r²SCAN+rVV10": {"on_each_member's_sign": {"agree": 0, "disagree": 2}, "on_each_pair's_order": {"agree": 0, "disagree": 1}, "mean_difference": 0.285, "mean_absolute_difference_as_percent_of_the_mean_size": 146.2, "mean_absolute_difference_in_changes_between_members_as_percent_of_their_mean_size": 180.0}}}, {"quantity": "the reaction energy, in eV", "methods_and_checks": ["Plane-wave PAW DFT on slabs in VASP 6.6.1, with no zero-point terms. A learned potential proposed the structures, r²SCAN+rVV10 converged them, and any other method is a single point on those. Where 17 saddles from the same search were set against experiments, mostly for small molecules on silicon and metals, r²SCAN+rVV10's energy from the gas was off by 0.38 eV on average (70% of their mean size), and too low in 16. Against seven measured activation energies of eliminations from silanes, halodisilanes and germanes in the gas, r²SCAN+rVV10 with zero-point terms was off by 0.18 eV on average (8%), and missed our mark on the changes between like reactions (0.28 eV off, or about 100% of their mean size). On those molecules ωB97M-V (7%) and CCSD(T) (5%) met our marks. The highest step of one atom's removal didn't predict the measured activation energies of eight whole etches of Si and SiO₂, and missed our mark. Three of those, all by halogens or their atoms, had a stage for which no path to a stable product was found, and the other five were off by 0.8 eV on average (about 80%). These checks, and any counts of repeated searches, are from calculations in our DFT code, another code. The quickest 26 of 28 steps that were searched afresh in both codes had the same sort of outcome, though in one a search found only a part of the path. Their r²SCAN+rVV10 barriers and other energies differed by a mean 0.018 eV (under 2%), and by at most 0.05 eV but for two reaction energies (0.13 and 0.28 eV), whose searches probably found different products. The other 2 weren't compared. RPBE has no dispersion term, so can put a state that dispersion binds, as it does a large adsorbed molecule, far too high. The methods' agreement is therefore also counted without it. A value “on a cluster” is a hybrid's on the slab, corrected to the named method on a cluster that is cut from it, and so isn't independent of that hybrid's."], "members": [{"member": "Cl₂", "note": "Its own record lists a doubt. Its layer is crowded, and the value includes that strain or its relief.", "r²SCAN+rVV10": -1.93, "HSE06-D3(BJ)": -1.76, "rev-vdW-DF2": -1.68, "RPBE": -0.56, "ωB97M-V on a cluster": -1.87}, {"member": "HCl", "note": "Its own record lists a doubt. Its layer is crowded, and the value includes that strain or its relief.", "r²SCAN+rVV10": -0.38, "HSE06-D3(BJ)": -0.3, "rev-vdW-DF2": -0.18, "RPBE": 0.5, "ωB97M-V on a cluster": -0.41}], "agreement": {"margin": 0.03, "all methods but RPBE and ωB97M-V on a cluster": {"on_each_member's_sign": {"agree": 2, "disagree": 0}, "on_each_pair's_order": {"agree": 1, "disagree": 0}}, "all methods": {"on_each_member's_sign": {"agree": 1, "disagree": 1}, "on_each_pair's_order": {"agree": 1, "disagree": 0}}, "HSE06-D3(BJ) against r²SCAN+rVV10": {"on_each_member's_sign": {"agree": 2, "disagree": 0}, "on_each_pair's_order": {"agree": 1, "disagree": 0}, "mean_difference": 0.125, "mean_absolute_difference_as_percent_of_the_mean_size": 10.8, "mean_absolute_difference_in_changes_between_members_as_percent_of_their_mean_size": 5.8}, "rev-vdW-DF2 against r²SCAN+rVV10": {"on_each_member's_sign": {"agree": 2, "disagree": 0}, "on_each_pair's_order": {"agree": 1, "disagree": 0}, "mean_difference": 0.225, "mean_absolute_difference_as_percent_of_the_mean_size": 19.5, "mean_absolute_difference_in_changes_between_members_as_percent_of_their_mean_size": 3.2}, "RPBE against r²SCAN+rVV10": {"on_each_member's_sign": {"agree": 1, "disagree": 1}, "on_each_pair's_order": {"agree": 1, "disagree": 0}, "mean_difference": 1.12, "mean_absolute_difference_as_percent_of_the_mean_size": 97.4, "mean_absolute_difference_in_changes_between_members_as_percent_of_their_mean_size": 31.6}, "ωB97M-V on a cluster against r²SCAN+rVV10": {"on_each_member's_sign": {"agree": 2, "disagree": 0}, "on_each_pair's_order": {"agree": 1, "disagree": 0}, "mean_difference": 0.015, "mean_absolute_difference_as_percent_of_the_mean_size": 3.9, "mean_absolute_difference_in_changes_between_members_as_percent_of_their_mean_size": 5.8}}}]}